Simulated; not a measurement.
{"formula": "Cu3Au", "space_group": "Pm-3m", "property": "the elastic constants, and the bulk, shear and Young's moduli, in HSE06+D3", "method": {"name": "small strains in HSE06, starting from the crystal as relaxed in HSE06+D3", "program": "dft", "run_in": "HSE06+D3", "as_run": ["The DFT code strained the relaxed crystal in HSE06+D3. Its stresses are corrected for a coarse k-mesh by runs of r²SCAN+rVV10. r²SCAN has next to no gap there, so that correction is rough."], "in_general": "The crystal is relaxed in HSE06, with D3 dispersion if its ground state is in HSE06+D3 or has layers, chains or molecules, and strained slightly along each independent direction, in its magnetic order. Each cell's atoms are relaxed on a coarse k-mesh, and r²SCAN's change of stress on a fine one corrects for that, except in magnetic, correlated or nearly gapless insulators. The moduli are Hill's means at 0 K. The DFT code relaxes the crystal and each strained cell's atoms, and gives the stresses. Our own scripts combine them and fit the constants.", "caveats": ["Those differ slightly, which adds to the error of any difference between the runs, and can by itself fail a check.", "It also exists as a random alloy. This is the ordered form, which has the same cubic axes."]}, "caution": "Some of these results are doubtful; see the notes after them.", "structure": {"cell": {"a": 3.693}, "sites": [["Cu", "3c", 0, 0.5, 0.5], ["Au", "1a", 0, 0, 0]], "relaxed_in": "HSE06+D3", "starting_structure": "a measured one from the Crystallography Open Database"}, "values": {"bulk_modulus_in_HSE06+D3_in_GPa": 168, "shear_modulus_in_HSE06+D3_in_GPa": 57, "Young's_modulus_in_HSE06+D3_in_GPa": 154}, "notes_on_the_results": {"notes": ["The DFT code strained the relaxed crystal in HSE06+D3. Its stresses are corrected for a coarse k-mesh by runs of r²SCAN+rVV10. r²SCAN has next to no gap there, so that correction is rough.", "Elastic constants in GPa (atoms relaxed under strains of about 2%): C₁₁ = 205, C₁₂ = 149, C₄₄ = 91.5.", "A polycrystal, by Hill's mean: bulk modulus 168 GPa, shear modulus 57.0 GPa, Young's modulus 154 GPa, Poisson's ratio 0.35. The crystal is so anisotropic that the mean is only a rough guide, since Reuss's and Voigt's bounds put the shear modulus between 47.9 and 66.1 GPa.", "With 686 k-points on the coarse mesh in place of 500, the bulk and shear moduli are 168 and 63.7 GPa, and single strains' stiffnesses move by up to 30%.", "Held at the hybrid's lattice and not its own, and with its atoms relaxed, r²SCAN+rVV10 gives a bulk modulus of 189 GPa and a shear modulus of 60.5 GPa."], "on_the_method": {"caveats": ["With 686 k-points on the coarse mesh in place of 500, the bulk and shear moduli are 168 and 63.7 GPa, and single strains' stiffnesses move by up to 30%."]}}, "run_times": {"this_calculation": ["r²SCAN+rVV10 relaxation in a fixed cell for the elastic constants, 3 runs (4 atoms, 20×20×20 k-mesh, 1 step): 10 to 59 s each on 16 vCPUs, summing to 1.7 min.", "HSE06+D3 relaxation in a fixed cell for the elastic constants, 2 runs (4 atoms, 500 k-points, 1 step): 56 to 58 s each on 16 vCPUs.", "r²SCAN+rVV10 single point for the elastic constants, 4 runs (4 atoms): from 5 s (500 k-points) to 5 s (686 k-points) on 4 vCPUs (AMD EPYC), summing to 20 s.", "r²SCAN+rVV10 single point for the elastic constants, 2 runs (4 atoms, 20×20×20 k-mesh): 16 s each on 16 vCPUs (AMD EPYC).", "HSE06+D3 single point for the elastic constants, 2 runs (4 atoms, 686 k-points): 68 s to 2.1 min each on 16 vCPUs (Intel Xeon).", "Together these used 2.0 vCPU-hours."]}}